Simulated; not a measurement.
{"formula": "(VO)2(C2O4)(OH)2·2H2O", "space_group": "P-1", "property": "Bader charges", "method": {"name": "r²SCAN+U+rVV10 (U = 1 eV on V), with Bader's analysis of the density", "program": "our DFT code", "known_error": "In our tests on over 100 crystals, our DFT code's and VASP's mean charges of an element differed by 0.01 e in the median, and by about 0.3 e at most, in perchlorates, where our DFT code's match a calculation with all the electrons."}, "notes": ["Sites are numbered by element in the order of the structure's list, and are given only where an element's atoms differ by 0.05 e or more.", "A Bader charge is not an oxidation state: in a salt it's usually smaller, and in an alloy it also counts how the atoms share the space.", "Our own script averages the atoms' charges, and gives any maximum of the density on a bond between two like atoms of a non-metal or metalloid to those atoms.", "The remaining notes are on the crystal's structure and ground state.", "r²SCAN+U+rVV10 can choose the wrong magnetic order, or give one to a crystal that really has none.", "A U can give moments to a compound with one d electron that really has none, as it does the metal SrVO₃, and VO₂, whose ions really pair."], "caution": "The crystal's structure or ground state is in some doubt; see the notes after the results.", "values": {"mean_charges_e": {"V": 2.16, "H": 0.65, "C": 1.75, "O": -1.17}, "charges_of_unlike_sites_e": {"O1": -1.25, "O2": -1.22, "O3": -0.86, "O4": -1.25, "O5": -1.26}, "mean_basin_volumes_Å3": {"V": 7.4, "H": 1.5, "C": 4.7, "O": 14.9}}, "structure": {"cell": {"a": 5.114, "b": 5.582, "c": 7.134, "alpha": 76.1, "beta": 69.3, "gamma": 76.23}, "sites": [["V", "2i", 0.0584, 0.2089, 0.3122], ["H", "2i", 0.1666, 0.6378, 0.2936], ["H", "2i", 0.2351, 0.125, 0.6317], ["H", "2i", 0.4642, 0.4544, 0.2744], ["C", "2i", 0.4034, 0.0557, 0.9343], ["O", "2i", 0.064, 0.1283, 0.5972], ["O", "2i", 0.1649, 0.1743, 0.017], ["O", "2i", 0.241, 0.6101, 0.6668], ["O", "2i", 0.2898, 0.4902, 0.2343], ["O", "2i", 0.5024, 0.0187, 0.7537]], "relaxed_in": "r²SCAN+U+rVV10 (U = 1 eV on V)", "starting_structure": "a calculated one from the Materials Cloud three-dimensional crystals database, as copied in the data set Massive Atomic Diversity"}, "ground_state": {"method": "r²SCAN+U+rVV10", "program": "our DFT code", "energy_above_hull_meV_per_atom": 37, "magnetic_order": "antiferromagnetic", "kind_of_order_is_decided_in_this_method": false}, "notes_on_the_results": {"notes": ["The remaining notes are on the crystal's structure and ground state.", "The magnetic order is undecided, since the lowest states are too close to rank with confidence.", "The gap depends on the order: in r²SCAN+U+rVV10 and on the same k-points, another state, with a net moment of 1.0 μB per formula unit, has a gap that is 0.11 eV narrower."]}, "run_times": {"this_property": ["Our DFT code, r²SCAN+U+rVV10 single point with Bader charges (40 atoms, 140 k-points, spin-polarised): 2.0 min on 16 vCPUs (AMD EPYC)."]}}